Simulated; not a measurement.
{"formula": "Sr3Ag2In3", "space_group": "Cmcm", "property": "relaxed structure and formation energy", "method": {"name": "r²SCAN", "program": "dft", "known_error": "On alloys and other crystals with few anions or none in our tests, it missed measured formation enthalpies by 0.05 eV per atom and volumes by 1.5% on average. Its competing phases and elements may have used any of our builds. Put on one zero, their energies agreed within 0.13 meV per atom in nine of ten, but about one magnetic run in fifty ended in another state."}, "notes": ["A learned potential took the relaxation's first steps, and DFT finished it. No distortion of lower symmetry was looked for, except any that an order of spins or orbitals brings, so the crystal may be unstable against one.", "The hull is built from a list of measured and predicted phases of these elements, in the same method. Most of those were relaxed by a learned potential and then loosely by DFT, which in a few left the potential's cell as it was.", "In our tests the cohesive energies of 22 transition metals missed by 0.4 eV per atom on average, and a compound carries its elements' errors in proportion.", "The states at the Fermi level are averaged over about 0.1 eV.", "A label such as Sr1 counts that element's sites, in the structure's order.", "The formation energy is relative to fcc Sr (ferromagnetic in r²SCAN, unlike the real metal; the moments lower that metal by about 8 meV per Sr atom), fcc Ag and tetragonal In.", "Our list of phases has no other structure of this formula, so none was compared."], "values": {"formation_energy_eV_per_atom": -0.448, "energy_above_hull_meV_per_atom": 37, "cohesive_energy_eV_per_atom": 2.74, "band_gap_eV": 0.0, "states_at_fermi_level_per_eV_per_atom": 0.66, "unenhanced_sommerfeld_coefficient_mJ_per_K2_per_mol_of_atoms": 1.55, "density_g_per_cm3": 5.78, "volume_Å3_per_atom": 29.58, "magnetic_order": "none", "dimensions_of_bonding": 3, "is_polar": false, "nearest_neighbours_Å": {"Ag–In": 2.86, "Sr–Ag": 3.36, "Sr–In": 3.39}, "neighbours": {"Sr1": "5 In (1 at 3.39, 2 at 3.40 and 2 at 3.52 Å), 4 Ag at 3.66 Å and 6 Sr (2 at 4.03 and 4 at 4.21 Å)", "Sr2": "4 Ag (1 at 3.36, 2 at 3.42 and 1 at 3.69 Å), 7 In at 3.49 to 3.65 Å and 4 Sr (1 at 4.03, 1 at 4.14 and 2 at 4.21 Å)", "Ag": "4 In (3 at 2.86 and 1 at 3.04 Å) and 6 Sr at 3.36 to 3.69 Å", "In1": "2 Ag at 2.86 Å (123° apart) and 7 Sr (1 at 3.39, 2 at 3.40 and 4 at 3.57 Å)", "In2": "3 Ag (2 at 2.86 and 1 at 3.04 Å), 1 In at 3.03 Å and 6 Sr at 3.49 to 3.65 Å"}, "lowest_mixture_of_other_formulas": [{"formula": "SrAgIn", "space_group": "Imm2", "share_of_atoms": 0.75, "formation_energy_eV_per_atom": -0.459, "structure_is_from": "OQMD"}, {"formula": "SrIn", "space_group": "Fdd2", "share_of_atoms": 0.25, "formation_energy_eV_per_atom": -0.564, "structure_is_from": "the Materials Project"}], "energy_above_that_mixture_meV_per_atom": 37}, "structure": {"cell": {"a": 4.992, "b": 11.383, "c": 16.654}, "sites": [["Sr", "4c", 0, 0.1237, 0.25], ["Sr", "8f", 0, 0.4099, 0.1079], ["Ag", "8f", 0, 0.2948, 0.5995], ["In", "4c", 0, 0.8259, 0.25], ["In", "8f", 0, 0.1205, 0.0388]], "relaxed_in": "r²SCAN", "before_relaxation": {"source": "a calculated one from the Alexandria database", "space_group": "Cmcm", "cell": {"a": 5.016, "b": 11.491, "c": 16.742}, "sites": [["Sr", "4c", 0, 0.1275, 0.25], ["Sr", "8f", 0, 0.4119, 0.1083], ["Ag", "8f", 0, 0.2936, 0.6008], ["In", "4c", 0, 0.8317, 0.25], ["In", "8f", 0, 0.1214, 0.039]]}}, "notes_on_the_results": {"notes": ["The relaxed crystal is itself among the listed phases, one from Alexandria.", "No moments survive from a start with parallel spins."]}, "run_times": {"relaxation_and_ground_state": ["The learned potential PET-MAD, first guess at the structure, which DFT may not use (16 atoms): 15 s on 4 vCPUs (Intel Xeon).", "r²SCAN single point, 4 runs (16 atoms): from 29 s (24 k-points, spin-polarised) to 3.4 min (96 k-points, spin-polarised, light settings) on 4 vCPUs, summing to 7.0 min.", "r²SCAN relaxation, 2 runs (16 atoms): 71 s (96 k-points, 5 steps) and 87 s (240 k-points, 3 steps) on 4 vCPUs (Intel Xeon 6975P-C).", "r²SCAN single point with band energies (16 atoms, 120 k-points, bands at 112 k-points): 1.8 min on 4 vCPUs (Intel Xeon 6975P-C).", "Together these used 47 vCPU-minutes."]}}